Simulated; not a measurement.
{"formula": "U3Np2PuN6", "space_group": "C2/m", "property": "relaxed structure and formation energy", "method": {"name": "r²SCAN", "program": "dft", "known_error": "On compounds of Pa to Cm in our tests, with or without rVV10, it missed over 50 measured formation enthalpies by 0.07 to 0.08 eV per atom and 147 volumes by 2.2% on average."}, "notes": ["A learned potential took the relaxation's first steps, and DFT finished it. No distortion of lower symmetry was looked for, except any that an order of spins or orbitals brings, so the crystal may be unstable against one.", "The values with spin–orbit coupling rest on a further run, with no atom moved and the spins started along c. All the others leave it out. With Pa to Cm we haven't tested the coupling's effect on the formation energy against measurement, and it can differ much between functionals and between programs.", "The hull is built from a list of measured and predicted phases of these elements, in the same method. Most of those were relaxed by a learned potential and then loosely by DFT, which in a few left the potential's cell as it was.", "In our tests the cohesive energies of Th to Cm missed by up to 1 eV per atom.", "The density takes Pu's mass number as 244.", "The states at the Fermi level are averaged over about 0.1 eV.", "A label such as U1 counts that element's sites, in the structure's order.", "Our list of phases has no other structure of this formula, so none was compared.", "A partly filled 5f shell has several states in r²SCAN, and a calculation can end in one that is up to 0.1 eV per atom above the lowest, with another gap and another ranking of the magnetic orders. In our tests, r²SCAN's volumes for metals with moments on uranium, plutonium or americium ran from 6% too small to 15% too large. In our tests against measurement, r²SCAN bound U₂N₃ too strongly, by 0.12 to 0.15 eV per atom, though it had UN's formation energy right.", "r²SCAN can give a metal moments that are too large, or that the real one lacks, and can choose the wrong order."], "caution": "Some of these results are doubtful; see the notes after them.", "values": {"formation_energy_eV_per_atom": -1.551, "energy_above_hull_meV_per_atom": 6, "cohesive_energy_eV_per_atom": 6.31, "band_gap_eV": 0.0, "states_at_fermi_level_per_eV_per_atom": 0.56, "unenhanced_sommerfeld_coefficient_mJ_per_K2_per_mol_of_atoms": 1.31, "density_g_per_cm3": 14.09, "volume_Å3_per_atom": 14.89, "magnetic_order": "antiferromagnetic", "kind_of_order_is_decided_in_this_method": false, "net_moment_μB_per_formula_unit": 0.0, "formation_energy_with_spin_orbit_eV_per_atom": -1.584, "band_gap_with_spin_orbit_eV": 0.0, "states_at_fermi_level_with_spin_orbit_per_eV_per_atom": 0.91, "dimensions_of_bonding": 3, "is_polar": false, "nearest_neighbours_Å": {"U–N": 2.39, "Np–N": 2.49, "Pu–N": 2.52}, "neighbours": {"U1": "6 N (2 at 2.41 and 4 at 2.43 Å), 2 Pu at 3.45 Å, 4 Np at 3.47 Å and 6 U (4 at 3.49 and 2 at 3.51 Å) [UN₆ octahedron, angles 86 to 94°]", "U2": "6 N (2 at 2.39, 2 at 2.40 and 2 at 2.41 Å), 4 Np (2 at 3.45 and 2 at 3.48 Å), 2 Pu at 3.47 Å and 6 U (4 at 3.49, 1 at 3.50 and 1 at 3.51 Å) [UN₆ octahedron, angles 87 to 93°]", "Np": "6 N (2 at 2.49, 2 at 2.51 and 2 at 2.52 Å), 6 U (2 at 3.45, 2 at 3.47 and 2 at 3.48 Å), 3 Pu (2 at 3.49 and 1 at 3.51 Å) and 3 Np (2 at 3.49 and 1 at 3.50 Å) [NpN₆ octahedron]", "Pu": "6 N (2 at 2.52 and 4 at 2.53 Å), 6 U (2 at 3.45 and 4 at 3.47 Å) and 6 Np (4 at 3.49 and 2 at 3.51 Å) [PuN₆ octahedron]", "N1": "3 U (2 at 2.40 and 1 at 2.41 Å), 2 Np at 2.51 Å and 1 Pu at 2.52 Å", "N2": "3 U (1 at 2.39, 1 at 2.41 and 1 at 2.43 Å), 2 Np at 2.49 and 2.52 Å and 1 Pu at 2.53 Å"}, "lowest_mixture_of_other_formulas": [{"formula": "UNpN2", "space_group": "R-3m", "share_of_atoms": 0.667, "formation_energy_eV_per_atom": -1.55, "structure_is_by_analogy": true}, {"formula": "UPuN2", "space_group": "R-3m", "share_of_atoms": 0.333, "formation_energy_eV_per_atom": -1.571, "structure_is_from": "the Materials Project"}], "energy_above_that_mixture_meV_per_atom": 6}, "structure": {"cell": {"a": 6.029, "b": 10.524, "c": 5.994, "beta": 110.02}, "sites": [["U", "2a", 0, 0, 0], ["U", "4g", 0, 0.3338, 0], ["Np", "4h", 0, 0.1664, 0.5], ["Pu", "2d", 0, 0.5, 0.5], ["N", "4i", 0.2554, 0, 0.767], ["N", "8j", 0.2448, 0.1697, 0.2338]], "relaxed_in": "r²SCAN", "before_relaxation": {"source": "a calculated one from the Alexandria database", "space_group": "C2/m", "cell": {"a": 5.989, "b": 10.374, "c": 5.932, "beta": 109.69}, "sites": [["U", "2a", 0, 0, 0], ["U", "4g", 0, 0.334, 0], ["Np", "4h", 0, 0.1668, 0.5], ["Pu", "2d", 0, 0.5, 0.5], ["N", "4i", 0.2497, 0, 0.7577], ["N", "8j", 0.2456, 0.1679, 0.2413]]}}, "notes_on_the_results": {"notes": ["Through its 6 N, each U shares edges with 6 U, 4 Np and 2 Pu, and corners with 4 Np and 2 Pu. Through its 6 N, Np shares edges with 6 U, 3 Np and 3 Pu, and corners with 6 U. Through its 6 N, Pu shares edges with 6 U and 6 Np, and corners with 6 U.", "The formation energy is relative to α-U, α-Np, distorted δ-Pu (not its usual form, antiferromagnetic in r²SCAN, unlike the real metal) and N₂ molecules.", "The moments on uranium, neptunium and plutonium are the spins alone, without the orbital moment, which opposes the spin and is usually as large or larger. The real moments on uranium, neptunium and plutonium, and their order, may be quite different, and in many such metals they vanish. With five 5f electrons plutonium's real moment is about 1 μB at most, and with six it is zero, so a larger spin here doesn't mean a larger real moment.", "Uranium, neptunium and plutonium have no stable isotopes, so this crystal is radioactive.", "The magnetic order is undecided, since the lowest states are too close to rank with confidence.", "In its magnetic order, a distortion strains the crystal by up to 0.8% and shifts atoms by up to 0.01 Å, which is averaged out in the structure that is given.", "DFT can miss strong correlation in the 5f bands of uranium, neptunium and plutonium, so the real states at the Fermi level may be quite different.", "Spin–orbit coupling's change in the states at the Fermi level is so large that it may come from a sharp peak in the density of states, and is then unreliable."]}, "run_times": {"relaxation_and_ground_state": ["The learned potential PET-OMat, first guess at the structure, which DFT may not use (12 atoms): 6 s on 4 vCPUs (AMD EPYC).", "r²SCAN single point (12 atoms, 4×4×4 k-mesh, spin-polarised): 10 min on 4 vCPUs (Intel Xeon).", "r²SCAN single point, 53 runs (spin-polarised): from 57 s (12 atoms, 192 k-points, light settings) to 17 min (24 atoms, 288 k-points) on 16 vCPUs, summing to 3.7 h.", "r²SCAN single point (24 atoms, 288 k-points, spin-polarised): 26 min on 32 vCPUs (Intel Xeon).", "r²SCAN relaxation, with its SCF unconverged, 2 runs (spin-polarised): 2.8 min (12 atoms, 294 k-points) and 5.0 min (24 atoms, 126 k-points) on 16 vCPUs (Intel Xeon).", "r²SCAN relaxation, 6 runs (spin-polarised): from 12 min (12 atoms, 240 k-points, 14 steps) to 68 min (24 atoms, 288 k-points, 11 steps) on 16 vCPUs (Intel Xeon), summing to 3.5 h.", "r²SCAN relaxation (24 atoms, 126 k-points, spin-polarised, 8 steps): 40 min on 32 vCPUs (Intel Xeon).", "r²SCAN single point, with its SCF unconverged (12 atoms, 192 k-points, spin-polarised, light settings): 2.7 min on 16 vCPUs (Intel Xeon).", "r²SCAN single point with band energies, 2 runs (24 atoms, 288 k-points, bands at 182 k-points, spin-polarised): 13 to 22 min each on 16 vCPUs (Intel Xeon).", "r²SCAN single point with density of states (24 atoms, 60 k-points, 480-point k-mesh for the density of states, spin-polarised): 5.0 min on 16 vCPUs (Intel Xeon).", "r²SCAN+SOC single point with density of states (24 atoms, 60 k-points, 480-point k-mesh for the density of states): 57 min on 16 vCPUs (Intel Xeon).", "Together these used 180 vCPU-hours."]}}